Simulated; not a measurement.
{"formula": "CaSc2VO6", "space_group": "P1", "property": "lattice thermal conductivity", "of": {"temperature_K": 600}, "method": {"name": "the phonons' Boltzmann equation with three-phonon, four-phonon and isotope scattering but none by spins, and wave-like tunnelling between branches, on forces from r²SCAN+U", "program": "The DFT code, phono3py 4.13 and FourPhonon 1.3, with our own scripts for the force constants", "known_error": "In our test of r²SCAN near 300 K on 7 crystals with such strongly damped phonons, it was typically a factor of 1.4 from the measured value, and mostly too low. None of those was a metal or a magnet, or held hydrogen."}, "notes": ["The crystal is taken as perfectly ordered, and any mixing of its elements on one kind of site, as in a solid solution, would usually lower the conductivity, and greatly if their masses differ widely.", "The conductivity is a mean over directions, for the perfect lattice as it is at 0 K, whether or not that survives to this temperature.", "The force constants were fitted to the forces in 296 randomly displaced supercells, with Born charges found by perturbation theory with PBEsol+U, on the crystal as relaxed in that, with a U of 2.4 eV on V.", "The forces are those of the ferromagnetic state that was calculated, at 0 K. Heat that the spins carry is left out, and so is their scattering of phonons. That scattering would lower the lattice's part, above all where the spins are disordered. In our test at 300 K, MnF₂, MnO and MnTe, and NiO and Fe₂O₃ with a U, came out at 0.7 to 1.4 times their measured conductivities, but Cr₂O₃ at 3.4 times.", "The strongest bonds set the cubic forces' share, which says little of a loosely held atom.", "The carriers' medians are weighted by the heat that each mode carries, and that of the free path needn't be the product of the other two. These medians follow whichever modes still carry the heat, so more scattering can raise them.", "Branches are counted from the lowest at each wavevector.", "The phonons' mesh has 891 wavevectors, and a listed mode's share of the heat is that of all its equivalent wavevectors together. The modes nearest Γ also stand for the longer waves that the mesh misses, so their shares, and those of the lowest frequencies, depend on the mesh.", "Tunnelling between branches is in the conductivity, and is left out of the shares of the heat and of the medians.", "An element's sites are numbered in the order in which the structure lists them.", "The heat capacity and the diffusivity too are the vibrations' alone.", "Wavevectors q are in the reciprocal axes of the conventional cell.", "The remaining notes are on the crystal's structure and ground state.", "r²SCAN+U can choose the wrong magnetic order, or give one to a crystal that really has none.", "A U can give moments to a compound with one d electron that really has none, as it does the metal SrVO₃, and VO₂, whose ions really pair."], "caution": "Some of these results are doubtful; see the notes after them.", "values": {"conductivity_W_per_m_K": 3.2, "conductivity_by_axis_W_per_m_K": {"a": 3.4, "b": 3.3, "c": 3.2}, "principal_conductivities_W_per_m_K": [3.0, 3.2, 3.4], "isotopically_pure_conductivity_W_per_m_K": 3.2, "conductivity_in_100_nm_grains_W_per_m_K": 2.7, "conductivity_by_axis_within_one_100_nm_grain_W_per_m_K": {"a": 2.9, "b": 2.8, "c": 2.7}, "frequency_below_which_heat_is_carried_in_100_nm_grains_cm-1": {"50%": 82, "90%": 252}, "percent_of_heat_by_the_lowest_three_branches_in_100_nm_grains": 77, "lattice_thermal_diffusivity_mm2_per_s": 0.99, "isochoric_heat_capacity_MJ_per_m3_K": 3.28, "heat_carriers": {"median_free_path_nm": 17, "median_speed_km_per_s": 4.2, "median_lifetime_ps": 3.7, "percent_of_heat_capacity_that_carries_half_the_heat": 0.39}, "frequency_below_which_heat_is_carried_cm-1": {"50%": 70, "90%": 214}, "percent_of_heat_by_frequency_cm-1": {"0 to 50": 23, "50 to 100": 45, "100 to 150": 15, "150 to 200": 7, "200 to 250": 3, "250 to 300": 3, "300 to 350": 1, "over 350": 4}, "percent_of_heat_by_branch": {"1": 24, "2": 31, "3": 27, "4": 3, "5": 3, "6": 2, "7 to 30": 10}, "modes_that_carry_the_most_heat": [{"branch": 3, "at": "q = (0, 0, 1/9)", "equivalent_wavevectors": 2, "frequency_cm-1": 60, "speed_km_per_s": 7.4, "lifetime_ps": 9.6, "percent_of_heat": 3.3}, {"branch": 3, "at": "q = (1/11, 0, 0)", "equivalent_wavevectors": 2, "frequency_cm-1": 59, "speed_km_per_s": 8.5, "lifetime_ps": 7.7, "percent_of_heat": 3.1}, {"branch": 3, "at": "q = (1/11, 1/9, 1/9)", "equivalent_wavevectors": 2, "frequency_cm-1": 69, "speed_km_per_s": 8.4, "lifetime_ps": 5.8, "percent_of_heat": 2.7}, {"branch": 3, "at": "q = (0, 1/9, 0)", "equivalent_wavevectors": 2, "frequency_cm-1": 70, "speed_km_per_s": 8.2, "lifetime_ps": 6.1, "percent_of_heat": 2.6}, {"branch": 2, "at": "q = (1/11, 0, 0)", "equivalent_wavevectors": 2, "frequency_cm-1": 33, "speed_km_per_s": 4.8, "lifetime_ps": 16, "percent_of_heat": 2.1}, {"branch": 1, "at": "q = (1/11, 0, 1/9)", "equivalent_wavevectors": 2, "frequency_cm-1": 33, "speed_km_per_s": 4.9, "lifetime_ps": 14, "percent_of_heat": 2.0}, {"branch": 1, "at": "q = (1/11, 1/9, 0)", "equivalent_wavevectors": 2, "frequency_cm-1": 35, "speed_km_per_s": 4.5, "lifetime_ps": 15, "percent_of_heat": 1.9}, {"branch": 1, "at": "q = (0, 1/9, 1/9)", "equivalent_wavevectors": 2, "frequency_cm-1": 40, "speed_km_per_s": 4.3, "lifetime_ps": 18, "percent_of_heat": 1.9}], "heat_capacity_weighted_anharmonic_linewidth_percent_of_frequency": 6.6, "cubic_forces_at_classical_thermal_displacements_percent_of_harmonic": 22, "four_phonon_percent_of_heat_carrying_phonons_scattering": 9, "tunnelling_percent_of_conductivity": 29}, "structure": {"cell": {"a": 5.295, "b": 5.345, "c": 5.648, "alpha": 61.93, "beta": 62.82, "gamma": 60.61}, "sites": [["Ca", "1a", 0, 0, 0], ["Sc", "1a", 0.217, 0.2121, 0.3458], ["Sc", "1a", 0.7186, 0.7298, 0.8235], ["V", "1a", 0.5182, 0.527, 0.4357], ["O", "1a", 0.1313, 0.7916, 0.6227], ["O", "1a", 0.3564, 0.5729, 0.1585], ["O", "1a", 0.4289, 0.1395, 0.6307], ["O", "1a", 0.5697, 0.912, 0.1523], ["O", "1a", 0.7698, 0.4417, 0.6241], ["O", "1a", 0.9065, 0.3618, 0.1507]], "relaxed_in": "r²SCAN+U (U = 1 eV on V)", "starting_structure": "a calculated one from the Alexandria database"}, "ground_state": {"method": "r²SCAN+U", "program": "dft", "energy_above_hull_meV_per_atom": 94, "magnetic_order": "ferromagnetic", "kind_of_order_is_decided_in_this_method": false}, "notes_on_the_results": {"notes": ["The direction of the lowest principal value lies 25° from the normal to a and b.", "The conductivity would be 7% higher without four-phonon scattering, and unchanged in the relaxation-time approximation.", "Our own correction for the longest sound waves, which phono3py's mesh samples poorly, gives 13% of the conductivity.", "The grains' walls are taken to scatter every phonon. The conductivity in grains includes 0.95 W/(m K) of tunnelling, which was calculated again with the walls' scattering added to the modes' widths. The values by axis within one grain include tunnelling.", "Tunnelling isn't calculated again for the mean values without four-phonon scattering and with one isotope of each element, but is held at 0.95 W/(m K).", "By the fitted force constants, the lowest optical mode at Γ is 162 cm⁻¹, with 51% of its kinetic energy on Ca, 19% on Sc (12% on Sc1), 18% on O and 12% on V; and the lowest mode of the waves that double the cell, at q = (1/2, 1/2, 1/2), is 76 cm⁻¹, with 40% of its kinetic energy on O (13% on O6 and 12% on O4), 26% on Ca, 23% on Sc (16% on Sc2) and 12% on V. A mode can be low because its atoms are heavy, so these shares needn't show which atom is held most loosely.", "At 600 K its phonons are strongly damped. Heat then also shifts their frequencies, which is left out, and can change the value by a third or more.", "A separate calculation of its harmonic spectrum, by frozen waves, found no imaginary mode at its own wavevectors.", "The remaining notes are on the crystal's structure and ground state.", "The magnetic order is undecided, since the lowest states are too close to rank with confidence.", "The gap depends on the order: in r²SCAN+U and on the same k-points, another state, with opposed spins and no net moment, has a gap that is 0.10 eV wider."]}, "run_times": {"this_property": ["Drawing of randomly displaced supercells: 2 s on 4 vCPUs (AMD EPYC).", "r²SCAN+U single point, 300 runs (spin-polarised): from 8 s (30 atoms, 18 k-points) to 4.0 min (40 atoms, 18 k-points) on 16 vCPUs, summing to 2.1 h.", "PBEsol+U single point, 4 runs (10 atoms, spin-polarised): from 10 s (48 k-points, light settings) to 36 s (100 k-points) on 4 vCPUs (Intel Xeon), summing to 97 s.", "PBEsol+U search for the lowest filling of the orbitals, 2 runs (10 atoms, 3×3×3 k-mesh, spin-polarised, light settings): 11 to 45 s each on 4 vCPUs (Intel Xeon).", "PBEsol+U relaxation, 2 runs (10 atoms, spin-polarised): 11 s (100 k-points, 9 steps) and 17 s (7×7×7 k-mesh, 2 steps) on 16 vCPUs (AMD EPYC).", "PBEsol+U single point with band energies, 3 runs (10 atoms, 7×7×7 k-mesh, spin-polarised): from 17 s (bands at 15 k-points) to 40 s (bands at 263 k-points) on 16 vCPUs (Intel Xeon), summing to 77 s.", "PBEsol+U DFPT permittivity and Born charges with their ground state (10 atoms, 6×6×6 k-mesh, further k-points of its own for the field's response, spin-polarised): 55 s on 16 vCPUs (Intel Xeon).", "phono3py and FourPhonon, phonon Boltzmann transport with three-phonon scattering and randomly sampled four-phonon processes, after a fit of force constants to given forces (10 atoms, 891 three-phonon q-points): 17 min on 16 vCPUs (Intel Xeon).", "Together these used 39 vCPU-hours."]}}